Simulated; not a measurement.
{"formula": "IrZn6", "space_group": "Fm-3m", "property": "electric field gradients and quadrupole couplings", "method": {"name": "r²SCAN", "program": "dft", "known_error": "In our tests on 74 crystals, 83 quadrupole couplings of various elements lay typically 10% from the measured ones, and within 25% four times in five, though small ones can be far off."}, "notes": ["The gradients are for atoms at rest. Vzz is the tensor's principal value of largest size. A coupling is the size of eQVzz/h, for the isotope's tabulated quadrupole moment Q (Stone, IAEA, INDC(NDS)-0833, 2021).", "Spin–orbit coupling is left out, which can move the gradients at and beside Ir. In our tests it moved some heavy elements' by next to nothing, and Bi's in Bi₂Se₃ by over half."], "caution": "The crystal's structure or ground state is in some doubt; see the notes after the results.", "values": {"sites": {"Ir": {"Vzz_1e21_V_per_m2": 0.0}, "Zn": {"Vzz_1e21_V_per_m2": -7.46, "asymmetry": 0.8, "Vzz_axis": "along ⟨110⟩ (towards a neighbouring Ir)", "isotope": "67Zn", "quadrupole_coupling_size_MHz": 22.0, "highest_NQR_line_MHz": 6.02}}}, "structure": {"cell": {"a": 7.479}, "sites": [["Ir", "4a", 0, 0, 0], ["Zn", "24d", 0, 0.25, 0.25]], "relaxed_in": "r²SCAN", "starting_structure": "a calculated one from the Open Quantum Materials Database"}, "ground_state": {"method": "r²SCAN", "program": "dft", "energy_above_hull_meV_per_atom": 49, "magnetic_order": "none"}, "notes_on_the_results": {"notes": ["The remaining notes are on the crystal's structure and ground state.", "Another structure of this formula, one from Alexandria in space group Cmmm, lies 24 meV per atom below the crystal."]}, "run_times": {"this_property": ["r²SCAN single point with electric field gradients, 2 runs (7 atoms): 10 s (12×12×12 k-mesh) and 16 s (16×16×16 k-mesh) on 4 vCPUs (Intel Xeon)."]}}